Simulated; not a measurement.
{"formula": "V14WFe", "space_group": "Cmmm", "property": "Bader charges", "method": {"name": "r²SCAN, with Bader's analysis of the density", "program": "our DFT code", "known_error": "In our tests on over 100 crystals, our DFT code's and VASP's mean charges of an element differed by 0.01 e in the median, and by about 0.3 e at most, in perchlorates, where our DFT code's match a calculation with all the electrons."}, "notes": ["Sites are numbered by element in the order of the structure's list, and are given only where an element's atoms differ by 0.05 e or more.", "A Bader charge is not an oxidation state: in a salt it's usually smaller, and in an alloy it also counts how the atoms share the space.", "Our own script averages the atoms' charges, and gives any maximum of the density on a bond between two like atoms of a non-metal or metalloid to those atoms.", "Electrons between the atoms, as in an electride, count as an atom's unless the density has a maximum there.", "The values leave out spin–orbit coupling.", "The remaining notes are on the crystal's structure and ground state.", "r²SCAN puts the magnetic metals Cr, Fe and Co too low in energy beside many of their compounds, so one that has been made can seem unstable, most of all where that element is among its competing phases.", "r²SCAN can give a metal moments that are too large, or that the real one lacks, and can choose the wrong order."], "values": {"mean_charges_e": {"V": 0.17, "W": -1.28, "Fe": -1.03}, "charges_of_unlike_sites_e": {"V1": 0.03, "V2": 0.03, "V3": 0.02, "V4": 0.44, "V5": 0.11, "V6": 0.22}, "mean_basin_volumes_Å3": {"V": 12.6, "W": 20.1, "Fe": 15.6}}, "structure": {"cell": {"a": 5.965, "b": 8.486, "c": 8.391}, "sites": [["V", "2a", 0, 0, 0], ["V", "2b", 0.5, 0, 0], ["V", "4e", 0.25, 0.25, 0], ["V", "4f", 0.25, 0.25, 0.5], ["V", "8n", 0, 0.2504, 0.245], ["V", "8o", 0.2469, 0, 0.2503], ["W", "2c", 0.5, 0, 0.5], ["Fe", "2d", 0, 0, 0.5]], "relaxed_in": "r²SCAN", "starting_structure": "a calculated one from the Alexandria database"}, "ground_state": {"method": "r²SCAN", "program": "our DFT code", "energy_above_hull_meV_per_atom": 17, "magnetic_order": "ferrimagnetic"}, "run_times": {"this_property": ["Our DFT code, r²SCAN single point with Bader charges (16 atoms, 968 k-points, spin-polarised): 2.9 min on 16 vCPUs (AMD EPYC)."]}}